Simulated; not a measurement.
{"formula": "LaY5Rh6", "space_group": "Immm", "property": "optical response and colour of a metal", "method": {"name": "r²SCAN", "program": "dft", "known_error": "In our tests on 21 metals, its reflectance near 633 nm missed the measured one by 4 percentage points in the median, but by 19 to 28 in copper, TiN and AuAl₂, and in an earlier test by 38 in VN."}, "notes": ["The spectrum is that of independent particles, without local fields or spin–orbit coupling. The free electrons' damping isn't calculated, but taken as 0.1 eV. The transitions between bands are smeared by 0.1 eV, and their lifetimes, which would smooth peaks and dips, are left out.", "A reflectance is a flat surface's at normal incidence, and the colour is that of its mirror reflection in daylight. They and ε are means over polarisations. The film is free-standing and has that mean ε, and the sunlight is AM1.5G. The sphere is far smaller than the wavelength, and a value for a range is a mean over photon energy. The dip is the lowest clear local minimum from 390 to 750 nm, and its place is only rough.", "r²SCAN misplaces the f levels of La, so the transitions from or to them are unreliable.", "The lowest plasmon is taken as the first energy at which ε₁ rises through zero with an ε₂ under 2, or under 5 if that zero is sharp. The strongest peak of energy loss can lie far higher. Over 8 eV ε₁ often grazes zero, so the plasmon can be many eV wide, and another zero could have counted. Its energy hasn't been tested against measurement."], "values": {"unscreened_plasma_energy_of_free_electrons_eV": 4.03, "least_unscreened_plasma_energy_over_polarisations_eV": 3.73, "polarisation_of_plasmon_and_onset": "along a", "lowest_plasmon_eV": 11.37, "interband_onset_eV": null, "reflectance_percent": {"450 nm": 38, "550 nm": 40, "633 nm": 52, "650 nm": 54}, "permittivity_at_633_nm": {"ε1": -3.9, "ε2": 10}, "dip_in_reflectance": {"wavelength_nm": 510, "reflectance_percent": 36}, "interband_ε2": {"0.5 eV": 79, "0.75 eV": 43, "1 eV": 31, "1.25 eV": 21, "1.5 eV": 16, "2 eV": 9.6, "3 eV": 11, "5 eV": 8.3}, "plasmonic_quality_−ε1/ε2_at_633_nm": 0.39, "colour_CIELAB": {"L*": 71, "a*": 9, "b*": 5, "C*": 10}, "sunlight_absorbed_by_an_opaque_piece_percent": 41, "daylight_through_a_10_nm_film_percent": 43, "width_of_hyperbolic_range_eV": 0.0, "absorption_of_a_small_sphere_in_water_um2_per_um3": {"400 to 700 nm": 21, "700 to 1350 nm": 6.4}, "mean_interband_ε2_from_800_to_2500_nm": 34}, "structure": {"cell": {"a": 4.86, "b": 6.918, "c": 14.592}, "sites": [["La", "2a", 0, 0, 0], ["Y", "2d", 0.5, 0, 0.5], ["Y", "4i", 0, 0, 0.3338], ["Y", "4j", 0.5, 0, 0.17], ["Rh", "4h", 0, 0.2436, 0.5], ["Rh", "8l", 0, 0.2529, 0.1686]], "relaxed_in": "r²SCAN", "starting_structure": "a calculated one from the Alexandria database"}, "ground_state": {"method": "r²SCAN", "program": "dft", "energy_above_hull_meV_per_atom": 41, "magnetic_order": "none"}, "notes_on_the_results": {"notes": ["The free electrons' plasma energy is 4.03 eV (4.3 along a, 3.7 along b and 4.1 along c). The plasmon is given for light polarised along a, where the crystal conducts best. That polarisation's ε₁ first rises through zero at 2.25 eV, but with an ε₂ of 8.5 that is too damped to count as a plasmon. The lowest zero that is sharp, or has little loss, is the plasmon at 11.37 eV.", "Up to 8 eV, the mean ε₂ of the transitions between bands has a local peak of 13 at 4.2 eV. For light polarised along a, the ε₂ of the transitions between bands is already over 1 at 0.3 eV, the lowest energy that is looked at, so no onset is given. A clear window, in which it stays under 1 just above the plasmon, is looked for only where the plasmon lies under 5 eV.", "Between 0.5 and 5 eV, a small sphere of it in water absorbs with its most prominent peak at 2.20 eV, where its cross-section for each volume is 24 μm² per μm³ and ε is −0.76 + 8.6i for the polarisation that absorbs most. By 5 eV that cross-section has risen further, to 60. The sphere's plasmon needs ε₁ near −3.5 and a small ε₂.", "From 5.23 eV to 5.41 eV, ε₁ is negative for one polarisation and positive for another, and that is the widest of several such stretches. But to count as hyperbolic it has to be larger in size than ε₂ in both, and no such range is 0.05 eV wide. Within that stretch it comes nearest at 5.32 eV, where ε is 0.25 + 9.0i along a, −0.12 + 9.4i along b and −0.39 + 8.8i along c."]}, "run_times": {"this_property": ["r²SCAN single point with independent-particle optics (12 atoms, 243 k-points, 224 bands, k·p interpolation between the k-points): 2.1 min on 4 vCPUs (AMD EPYC)."]}}